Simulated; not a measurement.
{"material": "amorphous SiO₂/largely crystalline HfO₂ with an oxide layer of 75% Mo and 25% Tc", "family": "dipole layers between amorphous silica and largely crystalline hafnia", "design": {"dopant": "Tc", "codopant": "Mo", "share": 75}, "added_cations_1e14_per_cm2": {"Mo": 5.44, "Tc": 1.81}, "method": "Learned potentials made this structure. NEP89 quenched the two films, and PET-MAD relaxed them, and then, with every mass set to 25 u, melted the middle of the stack at 5000 K, held it at 3200 K for 4.5 ps, cooled it to 1400 K in 9 ps and then to 100 K, and relaxed it. r²SCAN at 500 eV (PAW, Γ point, dipole correction) then relaxed it for up to 12 steps, towards 0.12 eV/Å. Atoms tagged 0 stayed where the potentials put them, and those tagged 2 moved as one body. The undoped stacks' and crystalline oxides' values were calculated beforehand in the DFT code, with the same PAW files. A threshold shift is the vacuum step of a blank, which is the same stack with a layer of HfO₂, less this stack's. In trials with Tc alone, no chain of bonds joined the silica to the hafnia in 8 of 11 cells. The shift of such a cell is that of two separate faces with the oxide between them, and not of a bonded gate stack.", "check_against_measurements": "This method missed its check: for six elements, differences between mean shifts were 0.32 V off, where 0.25 was allowed and predicting no change gives 0.44. That supports a large change's direction, and not its size. The other quantities are unchecked. No measured shift was compared for Mo. No measured shift was compared for Tc.", "limits": "There is no silicon channel, gate metal or fixed charge, and the layer was put at the interface by hand. The potentials have no explicit long-range electrostatics. PET-MAD's energies favour large dipoles more than r²SCAN's do, so it probably exaggerates differences between layers. The slab's free faces can set its gap. The melt's height is fixed by an assumed volume for each oxide, which the added thickness mostly repeats.", "note": "This is one small glass. Its step scatters from glass to glass by 0.6 to 1.2 V, depending on the layer, so only the mean of many is a prediction. A state's shares are as the DFT code divides it among the atoms, and another division would give other shares.", "zero_of_the_shifts": "The blank only adds HfO₂ to HfO₂, which should shift nothing, yet its vacuum step lies 0.26 ± 0.05 V from that of the stack with no layer, for an unknown cause. So the zero of these shifts is unsure by about that much, and those from the blank were mostly more negative than the measured ones.", "r2SCAN": {"vacuum_step_hafnia_less_silica_eV": -0.466, "slab_gap_eV": 1.27, "highest_filled_state_shares": {"Si": 0.0, "O": 0.95, "Hf": 0.04, "Mo": 0.0, "Tc": 0.0}, "lowest_empty_state_shares": {"Si": 0.0, "O": 0.47, "Hf": 0.02, "Mo": 0.05, "Tc": 0.46}, "threshold_shift_V": 0.069, "largest_force_left_eV_per_angstrom": 0.097, "dopants": {"Mo": {"effective_coordination_number": 3.8, "oxygen_bond_angstrom": 1.777, "share_of_its_oxygens_on_Si": 0.04, "share_of_its_oxygens_on_Hf": 0.52}, "Tc": {"effective_coordination_number": 3.97, "oxygen_bond_angstrom": 1.734, "share_of_its_oxygens_on_Si": 0.0, "share_of_its_oxygens_on_Hf": 0.67}}, "Si_O_Si_bridges": 47, "oxygens_on_one_Si": 2, "O_O_bonds": 0}, "structure_from_the_learned_potentials": {"cell_angstrom": [10.5, 10.5, 32.0], "elements": "Si O O Si Si Si Si O O Si Si O Si O O O O O O Si O O Si O O O O Si O Si O Si O O O O O O Si O O O Si O Si O Si Si O Si O Si Si O O Si O O O O O O O Si O Si O O O O O O O O O O Hf O O O O O O Hf Hf O Hf Hf Hf Hf O Hf O O Hf Hf Hf O O O O O O Hf Hf O O O O O O O Hf O O Hf O O O O O Hf O Hf O O O O O O O Hf O Hf O Hf Hf O O O Hf O Hf Hf O O Mo O O O Mo O O O Tc O O Mo O O O O O Mo Mo O O O O O O Mo O O O O Tc", "tags": "111001111100101010001101100110101000101010111000011100101001101101110101111211211211111112111211211121221121112122111221211122121221121121112211111111111111111111111111111111111", "positions_angstrom": [[0.512, 0.836, 12.919], [4.241, 4.297, 10.716], [3.327, 8.06, 11.531], [3.596, 3.694, 6.547], [5.059, 10.08, 8.367], [7.497, 4.642, 12.064], [2.046, 5.475, 13.777], [10.094, 10.145, 12.297], [10.172, 2.192, 12.79], [1.898, 7.324, 11.443], [6.963, 6.134, 8.134], [6.933, 4.547, 8.425], [9.971, 9.321, 10.903], [4.485, 0.013, 5.157], [6.029, 4.281, 12.673], [4.47, 0.942, 7.671], [1.877, 0.961, 12.057], [0.477, 1.61, 7.814], [4.698, 9.013, 7.219], [1.615, 8.083, 7.006], [3.493, 5.003, 13.194], [10.216, 5.834, 9.262], [4.222, 6.594, 6.5], [0.157, 4.295, 11.299], [7.803, 3.748, 10.728], [10.227, 4.294, 7.156], [6.672, 10.283, 8.534], [4.52, 9.094, 11.216], [4.308, 10.499, 11.99], [5.058, 1.201, 6.154], [8.72, 4.304, 13.071], [3.952, 9.093, 5.755], [10.018, 10.36, 9.648], [4.401, 7.62, 5.219], [2.312, 8.982, 5.797], [0.42, 6.954, 6.933], [1.994, 6.023, 10.467], [8.428, 6.353, 7.432], [4.28, 3.124, 9.571], [5.656, 6.439, 7.242], [0.739, 8.299, 10.875], [4.059, 3.789, 8.095], [3.402, 1.324, 11.708], [3.388, 1.884, 10.161], [7.182, 3.242, 9.328], [4.502, 2.638, 5.703], [7.608, 0.792, 7.635], [0.862, 3.185, 7.631], [8.03, 2.126, 8.506], [7.246, 7.575, 10.912], [5.573, 3.894, 19.578], [0.848, 4.966, 10.038], [9.959, 5.845, 7.672], [2.048, 3.235, 6.531], [8.569, 8.505, 10.906], [10.395, 0.1, 8.068], [6.87, 7.105, 9.412], [1.39, 3.783, 9.058], [3.802, 5.15, 5.899], [4.366, 9.531, 9.672], [3.301, 6.774, 18.628], [8.996, 0.065, 7.205], [0.946, 4.284, 13.731], [4.458, 4.043, 12.321], [0.916, 9.347, 7.807], [10.234, 3.787, 12.768], [5.778, 2.51, 9.612], [5.943, 8.373, 11.493], [6.688, 1.162, 6.318], [4.028, 2.504, 12.633], [2.917, 7.122, 7.415], [7.518, 6.234, 11.769], [3.898, 8.066, 21.033], [0.641, 9.441, 20.321], [9.147, 7.463, 23.052], [6.784, 0.301, 26.843], [7.155, 2.722, 20.712], [5.731, 9.616, 20.001], [8.714, 6.077, 25.203], [0.069, 5.782, 21.705], [10.376, 4.19, 18.533], [9.978, 4.037, 24.462], [6.548, 0.705, 17.983], [4.926, 7.746, 19.323], [4.619, 0.544, 18.831], [9.365, 9.647, 22.083], [1.49, 9.97, 15.936], [5.123, 6.765, 22.331], [0.247, 2.372, 23.49], [5.311, 5.877, 25.713], [0.615, 0.353, 17.531], [5.59, 2.503, 23.977], [6.848, 7.945, 18.465], [3.624, 9.469, 25.671], [5.996, 10.248, 21.982], [10.399, 5.978, 23.854], [7.65, 7.655, 24.497], [3.923, 2.477, 22.696], [3.293, 4.669, 17.21], [5.301, 1.578, 20.569], [6.696, 4.879, 26.687], [2.582, 8.25, 16.631], [0.416, 7.578, 24.967], [5.544, 9.92, 25.653], [2.409, 9.559, 21.488], [6.464, 8.445, 22.708], [7.458, 2.744, 24.754], [6.285, 6.119, 23.914], [6.081, 6.493, 20.41], [3.872, 7.437, 23.633], [2.036, 2.54, 24.588], [3.915, 10.311, 22.771], [2.788, 0.612, 24.416], [6.109, 7.948, 25.823], [8.644, 1.952, 19.112], [10.097, 7.866, 21.198], [7.642, 0.856, 21.381], [6.429, 0.333, 24.036], [4.67, 4.164, 24.69], [8.088, 8.312, 14.302], [3.557, 6.609, 26.215], [2.933, 4.159, 23.635], [1.544, 2.844, 17.192], [9.815, 0.569, 20.753], [8.592, 9.335, 25.114], [9.936, 0.869, 24.558], [9.704, 2.513, 21.684], [8.948, 2.464, 26.793], [8.198, 9.416, 16.686], [1.884, 5.703, 24.181], [4.504, 1.355, 25.24], [0.418, 4.061, 20.689], [8.762, 9.9, 19.353], [8.226, 0.993, 25.674], [2.218, 5.934, 15.317], [10.27, 9.332, 23.902], [8.35, 4.12, 25.888], [1.221, 8.216, 22.508], [1.443, 3.591, 22.356], [4.03, 5.016, 22.012], [2.507, 7.736, 24.971], [1.502, 9.667, 24.719], [3.954, 3.322, 20.816], [7.628, 5.994, 19.027], [3.194, 9.658, 14.71], [4.778, 9.156, 17.675], [7.451, 9.658, 18.22], [9.516, 2.514, 16.553], [5.538, 3.153, 16.657], [5.605, 5.698, 17.838], [2.329, 6.501, 17.109], [8.458, 6.687, 17.036], [9.739, 6.134, 14.75], [3.755, 2.465, 18.687], [4.83, 4.092, 17.823], [4.922, 7.515, 15.324], [3.098, 0.49, 17.136], [7.482, 10.117, 14.246], [9.054, 7.048, 19.762], [1.542, 6.769, 12.928], [0.097, 8.515, 15.809], [1.213, 0.6, 22.547], [8.271, 4.353, 20.077], [4.47, 9.066, 15.798], [1.817, 1.546, 18.209], [7.756, 4.286, 17.509], [0.792, 1.845, 19.737], [8.533, 0.802, 14.8], [5.848, 10.154, 15.25], [0.854, 0.532, 14.456], [2.965, 0.124, 19.824], [9.16, 7.447, 15.609], [0.76, 6.42, 17.68], [2.278, 4.101, 20.048], [7.126, 0.067, 12.671], [6.406, 3.374, 22.322], [9.046, 3.243, 17.972]]}, "structure_after_r2SCAN": {"cell_angstrom": [10.5, 10.5, 32.0], "elements": "Si O O Si Si Si Si O O Si Si O Si O O O O O O Si O O Si O O O O Si O Si O Si O O O O O O Si O O O Si O Si O Si Si O Si O Si Si O O Si O O O O O O O Si O Si O O O O O O O O O O Hf O O O O O O Hf Hf O Hf Hf Hf Hf O Hf O O Hf Hf Hf O O O O O O Hf Hf O O O O O O O Hf O O Hf O O O O O Hf O Hf O O O O O O O Hf O Hf O Hf Hf O O O Hf O Hf Hf O O Mo O O O Mo O O O Tc O O Mo O O O O O Mo Mo O O O O O O Mo O O O O Tc", "tags": "111001111100101010001101100110101000101010111000011100101001101101110101111211211211111112111211211121221121112122111221211122121221121121112211111111111111111111111111111111111", "positions_angstrom": [[0.503, 0.892, 12.912], [4.233, 4.309, 10.72], [3.362, 8.065, 11.535], [3.596, 3.694, 6.547], [5.059, 10.08, 8.367], [7.505, 4.668, 12.06], [2.072, 5.531, 13.791], [10.075, 10.211, 12.288], [10.206, 2.273, 12.779], [1.923, 7.355, 11.425], [6.963, 6.134, 8.134], [6.933, 4.547, 8.425], [9.98, 9.351, 10.912], [4.485, 0.013, 5.157], [6.039, 4.285, 12.669], [4.47, 0.942, 7.671], [1.887, 0.972, 12.083], [0.477, 1.61, 7.814], [4.698, 9.013, 7.219], [1.615, 8.083, 7.006], [3.498, 5.01, 13.205], [10.214, 5.828, 9.264], [4.222, 6.594, 6.5], [0.235, 4.369, 11.341], [7.823, 3.769, 10.729], [10.227, 4.294, 7.156], [6.672, 10.283, 8.534], [4.538, 9.116, 11.211], [4.311, 10.513, 11.992], [5.058, 1.201, 6.154], [8.739, 4.373, 13.072], [3.952, 9.093, 5.755], [10.024, 10.374, 9.649], [4.401, 7.62, 5.219], [2.312, 8.982, 5.797], [0.42, 6.954, 6.933], [2.011, 6.075, 10.423], [8.428, 6.353, 7.432], [4.283, 3.135, 9.574], [5.656, 6.439, 7.242], [0.766, 8.353, 10.9], [4.059, 3.789, 8.095], [3.407, 1.337, 11.715], [3.388, 1.898, 10.17], [7.189, 3.247, 9.334], [4.502, 2.638, 5.703], [7.608, 0.792, 7.635], [0.862, 3.185, 7.631], [8.03, 2.126, 8.506], [7.259, 7.599, 10.904], [5.593, 4.094, 19.653], [0.874, 4.992, 10.028], [9.959, 5.845, 7.672], [2.048, 3.235, 6.531], [8.594, 8.511, 10.918], [10.395, 0.1, 8.068], [6.881, 7.112, 9.411], [1.39, 3.783, 9.058], [3.802, 5.15, 5.899], [4.357, 9.544, 9.67], [3.388, 6.937, 18.587], [8.996, 0.065, 7.205], [0.927, 4.38, 13.814], [4.465, 4.055, 12.322], [0.916, 9.347, 7.807], [10.26, 3.868, 12.795], [5.783, 2.526, 9.635], [5.978, 8.43, 11.48], [6.688, 1.162, 6.318], [4.029, 2.52, 12.642], [2.917, 7.122, 7.415], [7.5, 6.262, 11.777], [3.914, 8.269, 21.104], [0.686, 9.643, 20.41], [9.211, 7.674, 23.153], [6.833, 0.488, 26.942], [7.225, 2.905, 20.821], [5.768, 9.822, 20.094], [8.763, 6.265, 25.302], [0.128, 5.981, 21.8], [10.434, 4.43, 18.668], [10.027, 4.224, 24.561], [6.58, 0.917, 18.101], [4.931, 7.957, 19.422], [4.665, 0.756, 18.951], [9.455, 9.876, 22.184], [1.469, 10.17, 15.998], [5.173, 6.946, 22.429], [0.291, 2.556, 23.59], [5.361, 6.065, 25.812], [0.627, 0.56, 17.604], [5.638, 2.7, 24.09], [6.866, 8.134, 18.568], [3.674, 9.656, 25.77], [6.04, 10.428, 22.098], [10.448, 6.162, 23.963], [7.7, 7.843, 24.596], [3.971, 2.665, 22.806], [3.349, 4.805, 17.235], [5.358, 1.791, 20.659], [6.746, 5.066, 26.786], [2.594, 8.457, 16.651], [0.466, 7.766, 25.066], [5.593, 10.107, 25.752], [2.444, 9.793, 21.595], [6.522, 8.63, 22.782], [7.507, 2.931, 24.852], [6.332, 6.312, 23.999], [6.092, 6.681, 20.472], [3.922, 7.633, 23.716], [2.085, 2.728, 24.687], [3.995, 10.489, 22.869], [2.838, 0.8, 24.514], [6.159, 8.135, 25.922], [8.708, 2.17, 19.185], [10.168, 8.057, 21.315], [7.691, 1.026, 21.447], [6.479, 0.52, 24.134], [4.719, 4.352, 24.788], [8.039, 8.537, 14.389], [3.607, 6.796, 26.314], [2.972, 4.342, 23.761], [1.602, 3.038, 17.331], [9.825, 0.754, 20.792], [8.642, 9.522, 25.213], [9.986, 1.056, 24.657], [9.745, 2.684, 21.775], [8.998, 2.652, 26.891], [8.148, 9.634, 16.739], [1.934, 5.891, 24.279], [4.554, 1.542, 25.338], [0.491, 4.25, 20.801], [8.797, 10.074, 19.398], [8.276, 1.181, 25.772], [2.307, 6.072, 15.313], [10.316, 9.524, 24.021], [8.4, 4.308, 25.987], [1.289, 8.417, 22.6], [1.486, 3.786, 22.468], [4.085, 5.201, 22.135], [2.557, 7.924, 25.07], [1.552, 9.855, 24.818], [4.01, 3.524, 20.945], [7.691, 6.212, 19.129], [3.197, 9.929, 14.792], [4.806, 9.373, 17.786], [7.45, 9.85, 18.302], [9.594, 2.775, 16.634], [5.598, 3.331, 16.747], [5.666, 5.832, 17.864], [2.383, 6.696, 17.081], [8.478, 6.912, 17.112], [9.722, 6.361, 14.775], [3.809, 2.667, 18.746], [4.861, 4.274, 17.903], [4.984, 7.863, 15.383], [3.126, 0.67, 17.203], [7.448, 10.347, 14.356], [9.1, 7.256, 19.869], [1.568, 6.798, 12.911], [0.08, 8.712, 15.917], [1.363, 0.821, 22.686], [8.3, 4.555, 20.162], [4.472, 9.381, 15.9], [1.854, 1.706, 18.311], [7.823, 4.515, 17.598], [0.844, 2.032, 19.84], [8.544, 1.03, 14.821], [5.831, 10.506, 15.371], [0.793, 0.606, 14.467], [2.992, 0.366, 19.921], [9.141, 7.66, 15.661], [0.82, 6.582, 17.649], [2.348, 4.299, 20.158], [7.059, 0.233, 12.77], [6.454, 3.556, 22.412], [9.121, 3.483, 18.059]]}, "run_times": ["melt and quench of 2 cells with the learned potential PET-MAD, 64 runs (177 atoms): 2,484 to 8,202 s each on 4 vCPUs (AMD EPYC, Intel Xeon).", "r²SCAN relaxation, 128 runs (177 atoms): 149 to 1,150 s each on 16 vCPUs (AMD EPYC, Intel Xeon).", "HSE06 single point, 4 runs (177 atoms): 838 to 1,922 s each on 16 vCPUs (AMD EPYC, Intel Xeon)."]}